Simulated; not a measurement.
{"formula": "CaTiO3", "space_group": "Pm-3m", "property": "relaxed structure and ground state", "method": {"name": "PBEsol", "program": "dft", "in_general": "The crystal is relaxed with density functional theory in a plane-wave PAW code, using PBEsol, a GGA functional, with spin. DFT starts from a learned potential's guess (PET-MAD or PET-OMat) where that lies near the starting structure, and from the starting structure too where the guess goes far. A few collinear magnetic orders are tried wherever a moment survives, and the relaxation keeps the starting symmetry unless such an order lowers it. All this is at 0 K, for perfectly ordered crystals, without zero-point energy, spin–orbit coupling, a Hubbard U or long-range dispersion forces."}, "structure": {"cell": {"a": 3.841}, "sites": [["Ca", "1a", 0, 0, 0], ["Ti", "1b", 0.5, 0.5, 0.5], ["O", "3c", 0, 0.5, 0.5]], "relaxed_in": "PBEsol", "starting_structure": "a calculated one from the Materials Project", "before_relaxation": {"space_group": "Pm-3m", "cell": {"a": 3.889}, "sites": [["Ca", "1a", 0, 0, 0], ["Ti", "1b", 0.5, 0.5, 0.5], ["O", "3c", 0, 0.5, 0.5]]}}, "values": {"volume_Å3_per_atom": 11.33, "density_g_per_cm3": 3.98, "formation_energy_eV_per_atom": -3.18, "band_gap_eV": 1.89, "least_direct_gap_eV": 2.33, "magnetic_order": "none"}, "notes_on_the_results": {"notes": ["Relaxed CaTiO₃: space group Pm-3m, 5 atoms in the primitive cell, 11.33 Å³ per atom, 3.98 g/cm³", "Neighbours: Ca has 12 O at 2.72 Å [CaO₁₂ cuboctahedron]. Ti has 6 O at 1.92 Å [TiO₆ octahedron]. O has 2 Ti at 1.92 Å (180° apart) and 4 Ca at 2.72 Å. The shortest Ca–Ti distance is 3.33 Å, Ca–Ca 3.84 Å and Ti–Ti 3.84 Å.", "Formation energy: −3.180 eV per atom, from fcc Ca (space group Fm-3m), ω-Ti (space group P6/mmm; PBEsol puts this form 14 meV per atom lower than hcp Ti) and O₂ molecules.", "Magnetism: no moments survive from a start with parallel spins.", "Band gap (PBEsol): 1.89 eV, indirect, from R to Γ. The least direct gap is 2.33 eV, at Γ."], "on_the_method": {"caveats": ["At room temperature the crystal is orthorhombic, so a measurement may be of that form and not of this one."]}}, "run_times": {"this_calculation": ["PBEsol single point, 2 runs (5 atoms): 4 s (256 k-points, spin-polarised) and 7 s (686 k-points) on 4 vCPUs (Intel Xeon).", "PBEsol relaxation (5 atoms, 256 k-points, 5 steps): 4 s on 4 vCPUs (Intel Xeon).", "PBEsol single point with band energies, 2 runs (5 atoms, 256 k-points): 3 s (bands at 16 k-points) and 4 s (bands at 72 k-points) on 4 vCPUs (Intel Xeon).", "Together these used 88 vCPU-seconds."]}}